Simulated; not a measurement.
{"formula": "BaWO4", "space_group": "I4_1/a", "property": "the electronic and static permittivities, Born charges and optical vibrations at Γ", "method": {"name": "the dielectric response, starting from the crystal as relaxed in PBEsol", "program": "our DFT code", "run_in": "PBEsol", "as_run": ["Our DFT code calculated the response to a field and the vibrations at Γ by perturbation theory in PBEsol, for the relaxed crystal."], "by_quantity": ["birefringence: PBEsol, of the electrons alone, at long wavelengths; in size", "refractive index: PBEsol, of the electrons alone, at long wavelengths"], "in_general": "Perturbation theory gives the electronic permittivity and, except in most magnets, the Born charges. Where it can't take the ground state's functional, another stands in. Harmonic vibrations give the ions' part. Against measurements, r²SCAN's electronic permittivity was typically 5% off (HSE06's 2%), at worst 31% high or 66% low, and the top frequency 3%. Across 120 crystals, r²SCAN's static permittivity was typically 4% off below 20, and 21% above. Our DFT code gives the electrons' response and force constants. A repeat uses VASP. Our own scripts take slopes where runs give only forces or Berry phases, impose symmetry and sum rules, find the modes, and apply Gonze and Lee's formulas."}, "notes": ["Our DFT code calculated the response to a field and the vibrations at Γ by perturbation theory in PBEsol, for the relaxed crystal."], "structure": {"origin_choice": 2, "cell": {"a": 5.605, "c": 12.555}, "sites": [["Ba", "4a", 0, 0.25, 0.125], ["W", "4b", 0, 0.25, 0.625], ["O", "16f", 0.1285, 0.0188, 0.7045]], "relaxed_in": "PBEsol", "starting_structure": "a calculated one from the Materials Project"}, "values": {"electronic_permittivity": 3.55, "static_permittivity": 9.4, "refractive_index": 1.883, "birefringence": 0.003, "lowest_optical_vibration_at_Γ_in_cm⁻¹": 59, "highest_vibration_at_Γ_without_the_longitudinal_shift_in_cm⁻¹": 919, "highest_vibration_at_Γ_with_the_longitudinal_shift_in_cm⁻¹": 919}, "notes_on_the_results": {"notes": ["Electronic permittivity ε∞, with the ions held: 3.54 in the plane of a and b and 3.55 along c, with a mean of 3.55. Well below the gap and above the vibrations, the mean gives a refractive index of 1.883, and the birefringence is 0.003, with the higher index for a field along c.", "Born charges in e, as means over directions: Ba +3.06, W +3.97, O −1.76 (principal values −3.23, −1.16 and −0.88).", "Static permittivity, with the ions free and the cell held: 9.93 in the plane of a and b and 8.24 along c, with a mean of 9.37. Of the 5.82 that the ions add to the mean, 2.77 comes from the vibration at 103 cm⁻¹ (kinetic energy 50% O, 39% Ba and 11% W), 0.93 from that at 114 cm⁻¹ (63% Ba and 31% W) and 0.58 from that at 131 cm⁻¹ (57% O, 25% Ba and 18% W). The polar vibrations' mean frequency, weighted by what each adds and taken over inverse squares, is 124 cm⁻¹.", "Optical vibrations at Γ, without the longitudinal shift, run from 59 to 919 cm⁻¹, and number 33. The lowest one's kinetic energy is 74% W, 15% O and 10% Ba, and the highest one's 100% O. With the field that a long polar wave brings, the polar vibrations reach 886 cm⁻¹ at most, so the highest frequency is still the 919 of one that isn't polar."]}, "run_times": {"this_calculation": ["Our DFT code, PBEsol DFPT Γ-point phonons, permittivity and Born charges with their ground state (12 atoms, 4×4×4 k-mesh): 39 s on 16 vCPUs (AMD EPYC)."]}}